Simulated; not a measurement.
{"conductor": "Cu (fcc)", "boundary": "Σ11 (110) twist boundary", "disorientation_deg": 50.5, "series": ["The resistance of grain boundaries in Cu (fcc): twist on (110)", "The resistance of the Σ11 (110) twist boundary in cubic conductors"], "method": "Landauer transmission at zero bias between two semi-infinite perfect crystals, from plane-wave PAW DFT in our DFT code, in r²SCAN, PBEsol and LAK (the meta-GGA of Lebeda, Aschebrock and Kümmel), all on one structure. The junction's potential comes from a slab of 422 atoms, with about 15 Å or more of each crystal, k-points that span 38 Å or more, a Gaussian smearing of 0.1 eV and no search for lower electronic states. Each crystal's potential comes from a bulk run of its own. The plane waves fade out smoothly around 450 eV in r²SCAN, 360 eV in PBEsol and 570 eV in LAK. The conductance per area, G, is averaged over the electrons' energies at 300 K, with the atoms at rest, and is summed over 412 inequivalent k-points in r²SCAN, which the program refined. With G₁ and G₂ the perfect crystals' ballistic conductances, the specific resistance is 1/G − (1/G₁ + 1/G₂)/2, a formula that takes the arriving electrons' directions to be randomised. 1 fΩ m² is 10⁻¹⁵ Ω m². In r²SCAN, PBEsol and LAK we left out the program's second self-consistent run, at 300 K and on refined k-points.", "structure_found_by": "The clean boundary is flat, ordered and at 0 K. 2,847 trials on interatomic potentials, ranked by the learned potential PET-MAD, proposed its forms. r²SCAN relaxed the best in a periodic bicrystal, whose boundaries are about 13 Å apart, and this is the lowest that ended soundly, or the simplest that ties with it. It was then set between two perfect crystals at r²SCAN's lattice, which were held at the offset of that bicrystal's grains, and r²SCAN relaxed the 18 Å between them again, in a slab with about 7 Å or more of each.", "tests": "On 15 ordered grain boundaries in 11 conductors, 25 Å of each crystal in the slab changed the resistance by at most 0.5%. Relaxing a region about 10 Å thicker around each of those boundaries changed its resistance by at most 2%. As a second code, SIESTA with TBtrans repeated 200 of our smaller ordered boundaries in PBEsol, on the same structures and by the same formula. Of those, 95 had a guest, and 183 were drawn at random. It gave no result on 2 more. Our DFT code's whole resistance differed from SIESTA's by a median 1.3%, and by at most 20%.", "lab_check": "This method missed its lab check. As a share of what measured polycrystals show for each boundary crossed, which is itself uncertain by up to twofold, the median resistance of clean coincidence boundaries was about 90% in Al, 20% in Cu and 20% in Ni. Against less certain measurements it was about 50% in Au and 80% in Mo. Aluminium's coherent twin resisted 9 times as much as in its one measurement, in each of two programs. Earlier studies by this method missed too, as real boundaries in bulk metals resisted more than the calculated ones.", "results": {"r²SCAN": {"specific_resistance_fOhm_m2": 0.222, "conductance_per_fOhm_m2": 0.9306, "perfect_crystal's_ballistic_conductance_per_fOhm_m2": 1.17, "percent_of_channels_reflected": 20.7, "percent_that_must_reflect_for_want_of_a_channel_at_the_same_wavevector_of_this_cell": 2.0, "program's_estimate_of_the_k_sum's_error_in_the_conductance_percent": 0.6}, "PBEsol": {"specific_resistance_fOhm_m2": 0.22, "conductance_per_fOhm_m2": 0.9333, "perfect_crystal's_ballistic_conductance_per_fOhm_m2": 1.17, "percent_of_channels_reflected": 20.5, "percent_that_must_reflect_for_want_of_a_channel_at_the_same_wavevector_of_this_cell": 2.0, "program's_estimate_of_the_k_sum's_error_in_the_conductance_percent": 0.6}, "LAK": {"specific_resistance_fOhm_m2": 0.229, "conductance_per_fOhm_m2": 0.9234, "perfect_crystal's_ballistic_conductance_per_fOhm_m2": 1.17, "percent_of_channels_reflected": 21.1, "percent_that_must_reflect_for_want_of_a_channel_at_the_same_wavevector_of_this_cell": 2.0, "program's_estimate_of_the_k_sum's_error_in_the_conductance_percent": 0.6}}, "range_across_methods_as_percent_of_their_mean": 3.9, "resistivity_that_one_such_boundary_across_a_line_every_10_nm_would_add_uOhm_cm": {"r²SCAN": 2.22, "PBEsol": 2.2, "LAK": 2.29}, "the_boundary": {"about": "In r²SCAN, for the clean boundary in the periodic bicrystal. A bond joins atoms within 3.05 Å. An atom is disturbed if its neighbours lie, as a root mean square, over a tenth of the shortest bond from their places in either grain.", "lattice_constants_A": [3.576, 3.576, 3.576], "energy_J_m2": 0.944, "excess_volume_A3_per_A2": 0.31, "repeat's_area_A2": 99.4, "the_boundary's_plane_is": "no mirror or glide plane", "disturbed_atoms_per_nm2": 50.3, "net_bonds_missing_per_nm2": 16.1, "shortest_distances_A": {"bicrystal": {"Cu–Cu": 2.32}, "bulk": {"Cu–Cu": 2.53}}}, "its_electrons": {"method": "r²SCAN", "percent_reflected_at_0.15_eV_below_the_Fermi_level_at_it_and_0.15_eV_above": [20, 21, 22], "least_and_most_Bader_charge_e": {"between_the_crystals": {"Cu": [-0.06, 0.08]}, "in_the_lower_crystal": {"Cu": 0.0}}}, "structure": {"repeat_in_the_plane_A": [[11.8591, 0.0, 0.0], [0.0, 8.3857, 0.0]], "lower_crystal": {"fills_the_heights_below_A": 4.178, "vectors_A": [[-1.0781, -2.287, 0.0], [3.2343, -1.5247, 0.0], [-1.0781, 1.9058, 1.2642]], "atoms_A": [["Cu", 9.164, 0.572, 6.074]]}, "atoms_between_A": [["Cu", 10.235, 7.058, 4.811], ["Cu", 1.616, 5.528, 4.814], ["Cu", 4.858, 3.997, 4.81], ["Cu", 8.084, 2.48, 4.813], ["Cu", 11.313, 0.96, 4.812], ["Cu", 2.7, 7.809, 4.803], ["Cu", 5.936, 6.283, 4.819], ["Cu", 9.158, 4.772, 4.819], ["Cu", 0.534, 3.246, 4.803], ["Cu", 3.779, 1.709, 4.811], ["Cu", 7.01, 0.188, 4.813], ["Cu", 9.155, 0.582, 6.08], ["Cu", 0.532, 7.44, 6.059], ["Cu", 3.784, 5.897, 6.077], ["Cu", 7.014, 4.382, 6.087], ["Cu", 10.227, 2.873, 6.071], ["Cu", 1.616, 1.335, 6.059], ["Cu", 4.866, 8.183, 6.07], ["Cu", 8.08, 6.674, 6.087], ["Cu", 11.309, 5.159, 6.078], ["Cu", 2.701, 3.616, 6.058], ["Cu", 5.938, 2.088, 6.079], ["Cu", 2.707, 7.805, 7.304], ["Cu", 0.526, 3.251, 7.304], ["Cu", 3.789, 1.703, 7.33], ["Cu", 4.872, 3.992, 7.334], ["Cu", 1.616, 5.528, 7.332], ["Cu", 11.304, 0.968, 7.333], ["Cu", 8.075, 2.483, 7.356], ["Cu", 10.22, 7.065, 7.337], ["Cu", 7.019, 0.19, 7.356], ["Cu", 5.937, 6.276, 7.368], ["Cu", 9.156, 4.782, 7.37], ["Cu", 2.706, 3.616, 8.543], ["Cu", 0.528, 7.441, 8.544], ["Cu", 1.617, 1.335, 8.555], ["Cu", 4.877, 8.183, 8.584], ["Cu", 10.216, 2.875, 8.585], ["Cu", 3.784, 5.895, 8.617], ["Cu", 5.935, 2.088, 8.632], ["Cu", 11.309, 5.162, 8.619], ["Cu", 7.026, 4.391, 8.643], ["Cu", 9.158, 0.586, 8.633], ["Cu", 8.067, 6.669, 8.645], ["Cu", 0.529, 3.253, 9.781], ["Cu", 2.705, 7.805, 9.781], ["Cu", 4.872, 4.003, 9.842], ["Cu", 10.221, 7.057, 9.844], ["Cu", 3.784, 1.705, 9.866], ["Cu", 1.617, 5.529, 9.856], ["Cu", 11.31, 0.968, 9.868], ["Cu", 8.065, 2.481, 9.904], ["Cu", 7.027, 0.194, 9.903], ["Cu", 5.909, 6.278, 9.957], ["Cu", 9.183, 4.783, 9.957], ["Cu", 2.701, 3.608, 10.986], ["Cu", 0.534, 7.451, 10.987], ["Cu", 1.618, 1.337, 11.042], ["Cu", 10.253, 2.863, 11.061], ["Cu", 4.84, 8.198, 11.06], ["Cu", 7.02, 4.41, 11.196], ["Cu", 8.071, 6.653, 11.2], ["Cu", 5.87, 2.087, 11.224], ["Cu", 3.679, 5.917, 11.225], ["Cu", 9.22, 0.59, 11.224], ["Cu", 11.414, 5.143, 11.228], ["Cu", 0.593, 3.153, 12.203], ["Cu", 2.643, 7.907, 12.204], ["Cu", 4.789, 4.022, 12.271], ["Cu", 10.304, 7.041, 12.273], ["Cu", 8.091, 2.465, 12.393], ["Cu", 6.999, 0.214, 12.391], ["Cu", 9.341, 4.648, 12.624], ["Cu", 5.745, 6.42, 12.631], ["Cu", 0.054, 0.541, 12.969], ["Cu", 3.176, 2.144, 12.973], ["Cu", 2.322, 4.522, 13.184], ["Cu", 0.909, 6.553, 13.191], ["Cu", 10.511, 2.486, 13.414], ["Cu", 4.581, 0.199, 13.411], ["Cu", 6.838, 4.518, 13.634], ["Cu", 8.252, 6.549, 13.641], ["Cu", 9.105, 0.541, 13.852], ["Cu", 5.983, 2.143, 13.856], ["Cu", 11.674, 4.651, 14.194], ["Cu", 3.411, 6.423, 14.201], ["Cu", 1.069, 2.471, 14.434], ["Cu", 2.162, 0.219, 14.432], ["Cu", 4.374, 4.03, 14.552], ["Cu", 10.718, 7.049, 14.554], ["Cu", 8.573, 3.164, 14.621], ["Cu", 6.523, 7.917, 14.622], ["Cu", 5.485, 5.927, 15.597], ["Cu", 3.291, 2.095, 15.601], ["Cu", 9.609, 5.153, 15.6], ["Cu", 11.8, 0.598, 15.601], ["Cu", 2.141, 4.418, 15.625], ["Cu", 1.09, 6.661, 15.629], ["Cu", 10.769, 2.872, 15.765], ["Cu", 4.323, 8.208, 15.764], ["Cu", 7.548, 1.348, 15.783], ["Cu", 6.463, 3.619, 15.838], ["Cu", 8.631, 7.463, 15.839], ["Cu", 3.253, 6.287, 16.868], ["Cu", 11.839, 4.793, 16.868], ["Cu", 1.098, 2.49, 16.922], ["Cu", 2.135, 0.204, 16.921], ["Cu", 5.38, 1.717, 16.957], ["Cu", 7.546, 5.542, 16.969], ["Cu", 9.713, 0.98, 16.959], ["Cu", 4.291, 4.014, 16.981], ["Cu", 10.801, 7.068, 16.983], ["Cu", 8.635, 3.265, 17.044], ["Cu", 6.458, 7.818, 17.044], ["Cu", 2.137, 4.401, 18.18], ["Cu", 3.229, 2.099, 18.192], ["Cu", 1.096, 6.68, 18.182], ["Cu", 5.379, 5.908, 18.206], ["Cu", 0.005, 0.597, 18.193], ["Cu", 9.713, 5.175, 18.208], ["Cu", 4.287, 8.196, 18.24], ["Cu", 10.806, 2.887, 18.241], ["Cu", 7.546, 1.349, 18.27], ["Cu", 6.457, 3.63, 18.28], ["Cu", 8.635, 7.454, 18.282], ["Cu", 3.227, 6.289, 19.455], ["Cu", 1.089, 2.495, 19.469], ["Cu", 0.007, 4.794, 19.457], ["Cu", 4.291, 4.005, 19.488], ["Cu", 2.145, 0.202, 19.469], ["Cu", 5.375, 1.717, 19.492], ["Cu", 7.546, 5.542, 19.493], ["Cu", 10.802, 7.078, 19.491], ["Cu", 9.718, 0.982, 19.495], ["Cu", 6.456, 7.819, 19.521], ["Cu", 8.637, 3.265, 19.521], ["Cu", 6.461, 3.631, 20.766], ["Cu", 9.713, 5.173, 20.748], ["Cu", 1.084, 6.689, 20.738], ["Cu", 4.297, 8.197, 20.754], ["Cu", 7.546, 1.35, 20.766], ["Cu", 10.796, 2.888, 20.755], ["Cu", 2.151, 4.397, 20.738], ["Cu", 5.379, 5.911, 20.747], ["Cu", 8.63, 7.454, 20.767], ["Cu", 0.009, 0.597, 20.746], ["Cu", 3.226, 2.103, 20.745], ["Cu", 4.305, 4.013, 22.014], ["Cu", 7.546, 5.543, 22.011], ["Cu", 10.788, 7.074, 22.015], ["Cu", 2.155, 0.204, 22.012], ["Cu", 5.384, 1.725, 22.013], ["Cu", 8.629, 3.261, 22.022], ["Cu", 0.006, 4.787, 22.006], ["Cu", 3.229, 6.299, 22.006], ["Cu", 6.463, 7.825, 22.022], ["Cu", 9.709, 0.976, 22.014], ["Cu", 1.08, 2.496, 22.012]], "upper_crystal": {"fills_the_heights_above_A": 22.647, "vectors_A": [[1.0781, -2.287, 0.0], [3.2343, 1.5247, 0.0], [-2.1562, 0.3812, 1.2642]], "atoms_A": [["Cu", 8.625, 3.257, 19.487]]}}, "run_times": ["r²SCAN relaxation between two leads, in our DFT code (290 atoms): 23 s on one H100.", "r²SCAN transmission in our DFT code (422 atoms): 694 s on one H100.", "PBEsol transmission in our DFT code (422 atoms): 647 s on one H100.", "LAK transmission in our DFT code (422 atoms): 944 s on one H100."]}